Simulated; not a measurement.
{"formula": "SrS", "space_group": "Fm-3m", "property": "an insulator's gap by GW with its levels iterated, and r²SCAN's screening held", "method": {"name": "evGW₀, starting from the crystal as relaxed in r²SCAN+rVV10", "program": "VASP 6.6.1; our DFT code", "as_run": ["evGW₀, by VASP on top of our DFT code's G₀W₀, on the structure that r²SCAN+rVV10 relaxed in our DFT code, without spin–orbit coupling or phonons. The levels in G are iterated, while the orbitals and the screening stay r²SCAN's."], "by_quantity": ["band gap, least direct gap: evGW₀"], "in_general": "The quasiparticle levels are put back into the Green's function until they reproduce themselves, while the orbitals and the screening stay r²SCAN's. That suits s and p semiconductors, and fails where r²SCAN's bands are poor. Spin–orbit coupling and phonons are left out. On nine simple solids it missed measured gaps, with phonons' effect removed, by 0.1 eV on average and 0.4 at worst. Our DFT code calculates the first step and VASP the further cycles. Our own scripts extrapolate the first step in plane waves and k-points, add the cycles' change, and interpolate onto denser bands."}, "notes": ["evGW₀, by VASP on top of our DFT code's G₀W₀, on the structure that r²SCAN+rVV10 relaxed in our DFT code, without spin–orbit coupling or phonons. The levels in G are iterated, while the orbitals and the screening stay r²SCAN's.", "Convergence: the first step is our DFT code's, extrapolated in its k-mesh and basis. What the cycles add to it is VASP's, on 64 k-points with the screening cut off at 100 eV. The numerical error is about ±0.08 eV, its largest part from the first step's extrapolations."], "structure": {"cell": {"a": 6.017}, "sites": [["Sr", "4a", 0, 0, 0], ["S", "4b", 0.5, 0.5, 0.5]], "relaxed_in": "r²SCAN+rVV10", "starting_structure": "a measured one from the Crystallography Open Database"}, "values": {"band_gap_by_evGW₀_in_eV": 4.6, "least_direct_gap_by_evGW₀_in_eV": 5.14}, "notes_on_the_results": {"notes": ["Band gap by evGW₀: 4.60 eV, indirect, from Γ to X. The least direct gap is 5.14 eV, at X.", "Between the two edge states r²SCAN gives a gap of 2.90 eV, one step of GW from it gives 4.38 and evGW₀ gives 4.60.", "One step keeps only the share Z of the correction, 0.78 at the top and 0.83 at the bottom, and iterating the levels restores part of the rest."], "on_the_method": {"caveats": ["The numerical error is about ±0.08 eV, its largest part from the first step's extrapolations."], "uncertainty_of_the_calculation": {"band gap": "0.08 eV"}}}, "run_times": {"this_calculation": ["Our DFT code, G₀W₀@r²SCAN quasiparticle energies with their ground state, 6 runs (2 atoms): from 2 s (2×2×2 k-mesh, 132 bands, 100 eV screening cutoff) to 3.3 min (2×2×2 k-mesh, 1,825 bands, 600 eV screening cutoff) on 4 vCPUs (Intel Xeon), summing to 5.0 min."]}}